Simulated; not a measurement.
{"formula": "SrLaFeO4", "space_group": "I4mm", "property": "phonon spectrum", "method": {"name": "harmonic phonons by finite displacements in r²SCAN+U", "program": "Our DFT code for the forces and phonopy 4.13 for the dynamical matrices, with our own scripts for the force constants, their interpolation and the sums", "known_error": "In our tests of r²SCAN, 11 of 136 crystals with a measured structure had an imaginary mode, and in 7 crystals whose lowest mode was at 20i to 73i cm⁻¹, VASP's lay within 9 cm⁻¹ of it. Those tests had phonopy's usual interpolation, and not this one, which hasn't been tested against measurement. It's least sure for the softest sound waves, which it can make too stiff or too soft, above all in layers, chains or molecules."}, "notes": ["The force constants are from frozen waves at 5 distinct wavevectors, on a superlattice that is at least 7 Å across.", "Its magnetic state has less symmetry than its space group, as has any distortion that comes with it, which can split modes, and where it makes two kinds of one named point, the softer is listed.", "The LO–TO splitting is from Born charges and ε∞ found by perturbation theory in our DFT code with PBEsol+U, on the crystal as relaxed in PBEsol+U, with a U of 3.5 eV on Fe, so the longitudinal modes and the highest frequency are less sure than the rest.", "The optical frequencies at Γ are without the shift of the longitudinal modes.", "The zone's boundary is listed only where a wave doubles the cell.", "A negative frequency is an imaginary one.", "Wavevectors q are in the reciprocal axes of the conventional cell.", "The remaining notes are on the crystal's structure and ground state.", "In our tests on oxides, the gap in r²SCAN with a U missed measured ones by 0.5 eV on average, and was about as often too wide as too narrow.", "r²SCAN+U can choose the wrong magnetic order, or give one to a crystal that really has none."], "caution": "Some of these results are doubtful; see the notes after them.", "values": {"has_imaginary_modes": true, "most_imaginary_frequency_cm-1": -73, "most_imaginary_at": "q = (1/2, 1/2, 0)", "highest_frequency_cm-1": 739, "optical_frequencies_at_gamma_cm-1": [83, 83, 133, 133, 195, 221, 226, 226, 243, 244, 245, 263, 308, 308, 466, 497, 627, 627], "highest_longitudinal_frequency_at_gamma_cm-1": 692, "frequencies_at_zone_boundary_cm-1": {"q = (1/2, 1/2, 0)": [-73, 23, 120, 123, 128, 134, 146, 171, 192, 206, 225, 273, 352, 367, 380, 382, 388, 409, 488, 523, 739], "q = (0, 0, 1)": [63, 63, 88, 88, 137, 137, 149, 168, 182, 198, 198, 258, 258, 261, 306, 307, 445, 487, 582, 628, 628], "q = (1/2, 0, 1/2)": [78, 81, 104, 114, 123, 152, 162, 200, 216, 241, 247, 268, 305, 317, 336, 375, 404, 447, 496, 618, 682]}, "dispersion_cm-1": {"(ζ, 0, 0)": {"ζ = 0": [0, 0, 0, 83, 99, 133, 195, 198, 221, 226, 229, 243, 244, 245, 263, 308, 436, 466, 497, 627, 692], "ζ = 1/4*": [63, 75, 92, 94, 124, 145, 165, 180, 224, 243, 250, 254, 260, 275, 320, 330, 421, 464, 487, 623, 690], "ζ = 1/2*": [78, 79, 104, 112, 133, 154, 162, 178, 221, 241, 268, 279, 286, 311, 336, 382, 397, 453, 492, 618, 682], "ζ = 3/4*": [71, 74, 101, 111, 122, 151, 163, 173, 198, 215, 231, 268, 283, 287, 319, 344, 434, 450, 505, 623, 685], "ζ = 1": [63, 63, 88, 88, 137, 137, 149, 168, 182, 198, 198, 258, 258, 261, 306, 307, 445, 487, 582, 628, 628]}, "(ζ, ζ, 0)": {"ζ = 0": [0, 0, 0, 83, 99, 133, 195, 198, 221, 226, 229, 243, 244, 245, 263, 308, 436, 466, 497, 627, 692], "ζ = 1/8*": [54, 59, 80, 91, 94, 145, 180, 191, 220, 227, 239, 241, 258, 271, 301, 308, 434, 463, 490, 614, 702], "ζ = 1/4*": [71, 73, 103, 110, 119, 160, 170, 176, 217, 227, 231, 265, 299, 315, 326, 342, 417, 459, 479, 578, 719], "ζ = 3/8*": [29, 46, 117, 119, 125, 142, 173, 174, 190, 216, 223, 275, 331, 362, 363, 365, 395, 430, 486, 540, 733], "ζ = 1/2": [-73, 23, 120, 123, 128, 134, 146, 171, 192, 206, 225, 273, 352, 367, 380, 382, 388, 409, 488, 523, 739]}, "(0, 0, ζ)": {"ζ = 0": [0, 0, 0, 83, 83, 133, 133, 195, 223, 226, 226, 243, 244, 263, 308, 308, 459, 466, 575, 627, 627], "ζ = 1/4*": [24, 24, 43, 84, 84, 134, 134, 193, 219, 220, 220, 247, 248, 263, 308, 308, 456, 471, 576, 627, 627], "ζ = 1/2*": [45, 45, 85, 85, 85, 135, 135, 188, 208, 210, 210, 253, 253, 262, 307, 308, 450, 478, 578, 627, 628], "ζ = 3/4*": [59, 59, 87, 87, 123, 137, 137, 182, 189, 201, 201, 257, 257, 261, 307, 307, 446, 485, 581, 627, 628], "ζ = 1": [63, 63, 88, 88, 137, 137, 149, 168, 182, 198, 198, 258, 258, 261, 306, 307, 445, 487, 582, 628, 628]}}, "density_of_states": {"bin_width_cm-1": 40, "percent_of_modes": [1, 7, 10, 12, 9, 11, 9, 7, 7, 5, 5, 3, 4, 1, 2, 2, 0, 3, 1], "percent_imaginary": 0.6}, "mean_frequency_cm-1": null, "zero_point_energy_meV_per_atom": null, "vibrational_entropy_J_per_K_mol_atoms": null, "isochoric_heat_capacity_J_per_K_mol_atoms": null}, "structure": {"cell": {"a": 3.885, "c": 12.613}, "sites": [["Sr", "2a", 0, 0, 0], ["La", "2a", 0, 0, 0.2836], ["Fe", "2a", 0, 0, 0.6361], ["O", "2a", 0, 0, 0.4713], ["O", "2a", 0, 0, 0.8092], ["O", "4b", 0, 0.5, 0.1477]], "relaxed_in": "r²SCAN+U (U = 2.5 eV on Fe)", "starting_structure": "a calculated one from the Materials Project"}, "ground_state": {"method": "r²SCAN+U", "program": "our DFT code", "energy_above_hull_meV_per_atom": 11, "magnetic_order": "antiferromagnetic"}, "notes_on_the_results": {"notes": ["For the interpolation, each force constant, apart from the dipoles' part, which is summed by Ewald's method, is shared among its pair's periodic images, with weights that fall as the seventh power of their distance, and the shares are then adjusted to meet Born and Huang's conditions of rotational invariance and zero stress. That leaves the modes at the superlattice's own wavevectors as they were calculated.", "There are imaginary modes at 2 of the 5 wavevectors that were calculated. The lowest calculated mode is 73i cm⁻¹ at q = (1/2, 1/2, 0). It has 67% of its kinetic energy on O and 32% on La, and moves the atoms mostly perpendicular to c. O moves furthest. So the crystal would distort at 0 K, unless zero-point motion prevents it. Heat can make such a structure stable, which harmonic phonons can't show.", "The sums over the modes don't count as values, since they need every mode to be real. With every imaginary mode, which is 0.6% of all, taken as a real one of the same size, the sums over the zone give a mean frequency of 278 cm⁻¹, a zero-point energy of 51.8 meV per atom, and at 298 K an entropy of 25.0 and a heat capacity of 20.9 J/(K·mol of atoms).", "The forces are those of its calculated antiferromagnetic order at 0 K.", "The dispersion's lines are in the reciprocal axes of the conventional cell, and run from Γ up to the wave that doubles the primitive cell. A point with * is interpolated, which is least sure for the lowest branches, and can make a real mode imaginary, or an imaginary one real. At ζ = 0 the longitudinal modes have their shift for that direction. On a superlattice under 10 Å across, a low mode with * can be off by half or more, as one was in our test of HfVGe. The moments make some equivalent directions unlike. Each line is only one of those, and its indices don't say which.", "The remaining notes are on the crystal's structure and ground state.", "The crystal lies 11 meV per atom above another structure of this formula, one from our own calculations in space group P4/nmm."]}, "run_times": {"this_property": ["Our DFT code, r²SCAN+U single point, 57 runs (spin-polarised): from 18 s (14 atoms, 128 k-points) to 33 s (28 atoms, 64 k-points) on 16 vCPUs (AMD EPYC), summing to 24 min.", "Our DFT code, PBEsol+U single point, 2 runs (14 atoms, spin-polarised): 12 s (75 k-points) and 23 s (200 k-points) on 4 vCPUs (AMD EPYC).", "Our DFT code, PBEsol+U relaxation (14 atoms, 75 k-points, spin-polarised, 6 steps): 14 s on 16 vCPUs (AMD EPYC).", "Our DFT code, PBEsol+U single point with band energies (14 atoms, 200 k-points, bands at 64 k-points, spin-polarised): 15 s on 16 vCPUs (AMD EPYC).", "Our DFT code, PBEsol+U single point with band energies (14 atoms, 200 k-points, bands at 22 k-points, spin-polarised): 31 s on 4 vCPUs (AMD EPYC).", "Our DFT code, PBEsol+U DFPT permittivity and Born charges with their ground state (14 atoms, 96 k-points, further k-points of its own for the field's response, spin-polarised): 27 s on 16 vCPUs (AMD EPYC).", "phonopy, phonon spectrum and thermal properties from given force constants (7 atoms): 3 s on 4 vCPUs (AMD EPYC).", "phonopy, phonon spectrum and thermal properties from given force constants (7 atoms): 9 s on 1 vCPU (Intel Xeon).", "phonopy, phonon density of states from given force constants (7 atoms): 3 s on 1 vCPU (Intel Xeon).", "phonopy, phonon dispersion from given force constants (7 atoms): 1 s on 1 vCPU (Intel Xeon).", "Together these used 6.8 vCPU-hours."]}}